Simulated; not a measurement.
{"formula": "NaPO3", "space_group": "P-1", "property": "point defect", "of": {"defect": "interstitial Li"}, "method": {"name": "HSE06 supercell at one k-point, with the atoms held where r²SCAN left them after a search in PBEsol, and corrected for its size", "program": "VASP 6.6.1, with our DFT code for the band gap and the permittivities, and pydefect 0.10.1 for the correction"}, "notes": ["Charges from +1 to −1 were calculated, in a supercell of 90 atoms whose images lie 10.0 Å apart. There, at one mean-value k-point, away from Γ, VASP relaxed six defect structures with PBEsol, and then, with r²SCAN, the best at each charge that the defect held. A relaxation stops, often at its first step in the second functional, once it is predicted to gain under 4 meV more in the first or 8 meV in the second, and that gain is counted. One that runs out of steps may have up to 50 meV left. The size correction (after Kumagai and Oba) uses a static permittivity of 4.6 to 5.8 by axis.", "Only its likeliest places were calculated, so a lower one may have been missed. Only the nearest neighbours are listed, so longer bonds may be left out.", "The remaining notes are on the crystal's structure and ground state.", "The gap in r²SCAN is typically 20 to 30% too narrow, by our tests."], "caution": "Some of these results are doubtful; see the notes after them.", "structure": {"cell": {"a": 7.017, "b": 7.066, "c": 7.832, "alpha": 93.61, "beta": 103.12, "gamma": 90.01}, "sites": [["Na", "2i", 0.0551, 0.2516, 0.2799], ["Na", "2i", 0.256, 0.4769, 0.0148], ["Na", "2i", 0.4215, 0.7434, 0.7017], ["P", "2i", 0.0405, 0.7369, 0.3187], ["P", "2i", 0.2806, 0.9461, 0.1162], ["P", "2i", 0.3792, 0.2644, 0.6784], ["O", "2i", 0.0431, 0.5623, 0.2016], ["O", "2i", 0.1271, 0.7334, 0.5099], ["O", "2i", 0.132, 0.9133, 0.2424], ["O", "2i", 0.1772, 0.1839, 0.7105], ["O", "2i", 0.2424, 0.8062, 0.962], ["O", "2i", 0.2755, 0.1541, 0.0956], ["O", "2i", 0.3658, 0.2694, 0.4873], ["O", "2i", 0.4415, 0.4381, 0.7968], ["O", "2i", 0.4893, 0.9124, 0.247]], "relaxed_in": "r²SCAN", "starting_structure": "a calculated one from the Materials Project"}, "values": {"host_band_gap_eV": 7.2, "stable_charges": [1, 0], "further_charges_may_be_stable": true, "transition_levels": [{"charges": "+1/0", "above_valence_band_eV": 6.25, "below_conduction_band_eV": 0.95}]}, "ground_state": {"method": "r²SCAN", "program": "our DFT code", "energy_above_hull_meV_per_atom": 0, "magnetic_order": "none"}, "notes_on_the_results": {"notes": ["VASP then ran HSE06 on two of the defect's structures and on the perfect cell, with the atoms held. Those are the states that were stable in r²SCAN or might become so, and the hybrid hasn't tested any other charge. The valence-band top is the perfect cell's highest level, moved by r²SCAN's step from its k-point to the true top, and the gap of 7.2 eV is HSE06's by our DFT code.", "As the Fermi level rises through the gap, the defect's charge goes from +1 to 0. (+1/0) lies 6.25 eV above the valence-band top and 0.95 eV below the conduction-band bottom. No negative state was found to be stable in the gap (but no starting structure put a second electron into the first one's distortion).", "Counting from the valence-band top, the study from r²SCAN's energies, in the same gap, has (+1/0) at 4.89 eV. That study's energy at a charge of 0 isn't plain r²SCAN's, whose self-interaction tends to spread a carrier. The trapped electron's energy is taken from its orbital, as calculated in the same structure without that carrier. Not all of that study's levels are settled.", "At a charge of +1, it has 3 O at 1.88 to 2.16 Å. At a charge of 0, with one unpaired electron and 87% of the atoms' spin on one P and two O, it has 4 O at 1.89 to 2.09 Å, and one O atom has moved 0.8 Å towards it.", "With self-interaction taken out, the study in r²SCAN traps an electron 2.31 eV from the conduction-band bottom, at a charge of 0. Methods can differ by half an eV or more on such a carrier, even on one structure.", "HSE06 often makes so wide a gap too narrow, by a few tenths of an eV or, in the widest, by over 2 eV, so levels may lie further from one edge or both than is given, and one just inside the true gap may be missed."], "on_the_method": {"known_error": "This sort of defect wasn't checked systematically, but donors' levels deeper than 0.1 eV were 0.3 eV from measured ones on average, and anion vacancies' 0.5 eV."}}, "run_times": {"this_property": ["Our DFT code, r²SCAN single point (30 atoms, 24 k-points): 26 s on 4 vCPUs (Intel Xeon Platinum 8259CL).", "Our DFT code, HSE06 single point with band energies (30 atoms, 18 k-points, bands at 1 k-point): 1.8 min on 16 vCPUs (AMD EPYC).", "Our DFT code, r²SCAN single point with band energies (30 atoms, 48 k-points, bands at 4 k-points): 10 s on 16 vCPUs (AMD EPYC).", "Our DFT code, r²SCAN DFPT Γ-point phonons, permittivity and Born charges with their ground state (30 atoms, 24 k-points, further k-points of its own for the field's response): 53 s on 16 vCPUs (AMD EPYC).", "pydefect, finite-size charge corrections, 15 runs: 2 to 6 s each on 4 vCPUs (AMD EPYC), summing to 47 s.", "Its runs, timed or not, include those on the perfect crystal, and the semilocal search for the defect's structures."]}}